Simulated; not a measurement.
{"formula": "ZrCuSiAs", "space_group": "P4/nmm", "property": "relaxed structure and formation energy", "method": {"name": "r²SCAN", "program": "dft", "known_error": "On compounds other than oxides and halides in our tests, it missed measured formation enthalpies by 0.06 eV per atom and volumes by 1.6% on average. Its competing phases and elements may have used any of our builds. Put on one zero, their energies agreed within 0.13 meV per atom in nine of ten, but about one magnetic run in fifty ended in another state."}, "notes": ["A learned potential took the relaxation's first steps, and DFT finished it. No distortion of lower symmetry was looked for, except any that an order of spins or orbitals brings, so the crystal may be unstable against one.", "The hull is built from a list of measured and predicted phases of these elements, in the same method. Most of those were relaxed by a learned potential and then loosely by DFT, which in a few left the potential's cell as it was.", "In our tests the cohesive energies of 22 transition metals missed by 0.4 eV per atom on average, and a compound carries its elements' errors in proportion.", "The states at the Fermi level are averaged over about 0.1 eV.", "Our list of phases has no other structure of this formula, so none was compared."], "structure": {"origin_choice": 2, "cell": {"a": 3.65, "c": 9.707}, "sites": [["Zr", "2c", 0.25, 0.25, 0.2785], ["Cu", "2a", 0.75, 0.25, 0], ["Si", "2b", 0.75, 0.25, 0.5], ["As", "2c", 0.25, 0.25, 0.8245]], "relaxed_in": "r²SCAN", "before_relaxation": {"source": "a calculated one from the Materials Project", "space_group": "P4/nmm", "origin_choice": 2, "cell": {"a": 3.68, "c": 9.67}, "sites": [["Zr", "2c", 0.25, 0.25, 0.2779], ["Cu", "2a", 0.75, 0.25, 0], ["Si", "2b", 0.75, 0.25, 0.5], ["As", "2c", 0.25, 0.25, 0.8213]]}}, "values": {"formation_energy_eV_per_atom": -0.677, "energy_above_hull_meV_per_atom": 14, "cohesive_energy_eV_per_atom": 4.96, "band_gap_eV": 0.0, "states_at_fermi_level_per_eV_per_atom": 0.15, "unenhanced_sommerfeld_coefficient_mJ_per_K2_per_mol_of_atoms": 0.35, "density_g_per_cm3": 6.62, "volume_Å3_per_atom": 16.16, "magnetic_order": "none", "dimensions_of_bonding": 3, "is_polar": false, "nearest_neighbours_Å": {"Cu–As": 2.5, "Si–Si": 2.58, "Zr–As": 2.77}, "neighbours": {"Zr": "4 As at 2.77 Å, 4 Si at 2.82 Å, 4 Cu at 3.26 Å and 4 Zr at 3.65 Å", "Cu": "4 As at 2.50 Å, 4 Cu at 2.58 Å and 4 Zr at 3.26 Å [CuAs₄ tetrahedron, angles 94 to 118°]", "Si": "4 Si at 2.58 Å and 4 Zr at 2.82 Å", "As": "4 Cu at 2.50 Å and 4 Zr at 2.77 Å"}, "lowest_mixture_of_other_formulas": [{"formula": "ZrAs", "space_group": "P6_3/mmc", "share_of_atoms": 0.5, "formation_energy_eV_per_atom": -1.332, "structure_is_from": "the Materials Project"}, {"formula": "Cu4Si", "space_group": "P2_13", "share_of_atoms": 0.312, "formation_energy_eV_per_atom": -0.081, "structure_is_from": "our own calculations"}, {"formula": "Si", "share_of_atoms": 0.188}], "energy_above_that_mixture_meV_per_atom": 14}, "notes_on_the_results": {"notes": ["Through its 4 As, Zr shares edges with 4 Zr and 4 Cu, and corners with 4 Zr (Zr–As–Zr 138°) and 8 Cu. Through its 4 As, Cu shares edges with 4 Zr and 4 Cu, and corners with 8 Zr and 4 Cu (Cu–As–Cu 94°). That count leaves out Si.", "The formation energy is relative to ω-Zr (lower in r²SCAN than its usual form), fcc Cu, diamond Si and black As (not its usual form).", "The relaxed crystal is itself among the listed phases, one from the Materials Project, and the Materials Project or the COD lists a sample in its space group.", "No lower state came from starting with parallel spins.", "Its electrons could fill whole bands, but these overlap the next by at least 0.72 eV."]}, "run_times": {"relaxation_and_ground_state": ["r²SCAN single point, 5 runs (8 atoms): from 10 s (100 k-points, spin-polarised) to 16 s (726 k-points) on 4 vCPUs, summing to 60 s.", "r²SCAN relaxation, 2 runs (8 atoms): 13 s (128 k-points, 5 steps) and 16 s (294 k-points, 4 steps) on 4 vCPUs (AMD EPYC).", "r²SCAN single point with band energies, 3 runs (8 atoms, 324 k-points): from 9 s (bands at 7 k-points) to 16 s (bands at 164 k-points) on 4 vCPUs, summing to 36 s.", "r²SCAN single point with band energies (8 atoms, 324 k-points, bands at 549 k-points): 12 s on 16 vCPUs (AMD EPYC).", "Together these used 12 vCPU-minutes."]}}